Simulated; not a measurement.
{"formula": "Sr3CaCu4O8", "space_group": "Pmmm", "property": "surface energy and band edges", "of": {"face": "(1 1 1)", "terminations": ["SrO, with CuO at 0.31 Å, SrO at 0.64 Å, CuO at 0.95 Å and CaO at 1.26 Å beneath it as cut", "CuO, with SrO at 0.33 Å, CuO at 0.64 Å and CaO at 0.95 Å beneath it as cut"]}, "method": {"name": "r²SCAN on a slab", "program": "dft", "known_error": "Magnets with a gap are untested, and on ten faces of other crystals ionisation energies were on average 0.8 eV too low in r²SCAN and 0.4 eV off in HSE06, and up to 1.7 and 1.1 too low."}, "notes": ["The slab was started in the crystal's magnetic order, and no other was tried at the face.", "The band edges are the crystal's own, and leave out the face's states in the gap, which either side may hold.", "The moments are sizes, for each element's outermost atoms, however deep those lie. Each is within a sphere whose radius is about 0.4 of its atom's shortest bond, so a change in that bond at the face changes the value by that alone.", "The slab's two sides differ, so its energy and stress are their means, and any pair of numbers is in the order of the terminations.", "The slab's atoms weren't shaken in DFT, so any distortion that orders the orbitals at the face may have been missed. In our tests with a U on six faces whose ions have a choice of orbitals, shaking lowered two surface energies, by 12 and 23%.", "The slab is bare and stoichiometric. A learned potential (PET-OMat) chose its cut and starting positions, from which r²SCAN relaxed it, with its middle held. A reconstruction may have been missed.", "The remaining notes are on the crystal's structure and ground state.", "r²SCAN can choose the wrong magnetic order, or give one to a crystal that really has none."], "caution": "The crystal's structure or ground state is in some doubt; see the notes after the results.", "structure": {"cell": {"a": 3.372, "b": 3.901, "c": 15.558}, "sites": [["Sr", "1a", 0, 0, 0], ["Sr", "2q", 0, 0, 0.2527], ["Ca", "1c", 0, 0, 0.5], ["Cu", "2t", 0.5, 0.5, 0.1262], ["Cu", "2t", 0.5, 0.5, 0.3777], ["O", "1f", 0.5, 0.5, 0], ["O", "1h", 0.5, 0.5, 0.5], ["O", "2s", 0.5, 0, 0.1266], ["O", "2s", 0.5, 0, 0.3818], ["O", "2t", 0.5, 0.5, 0.2524]], "relaxed_in": "r²SCAN", "starting_structure": "a calculated one from the Materials Project", "slab": {"atoms": 224, "thickness_A": 17.6, "surface_cell": {"a": 5.16, "b": 31.54, "gamma": 88.6}}}, "values": {"mean_surface_energy_J_per_m2": 1.14, "ionisation_energy_eV": [4.01, 4.8], "electron_affinity_eV": [3.89, 4.68], "filled_surface_states_above_valence_top_eV": 0.14, "mean_tensile_surface_stress_averaged_over_directions_N_per_m": 0.4, "outer_atoms_move_out_from_slab_middle_A": [{"O": 0.05, "Sr": 0.0}, {"Cu": -0.2, "O": -0.42}], "moment_within_spheres_of_topmost_atoms_μB": [{"Cu": 0.09}, {"Cu": 0.04}], "their_moment_within_spheres_in_the_crystal_μB": [{"Cu": 0.46}, {"Cu": 0.46}]}, "ground_state": {"method": "r²SCAN", "program": "dft", "energy_above_hull_meV_per_atom": 17, "magnetic_order": "antiferromagnetic"}, "notes_on_the_results": {"notes": ["HSE06 wasn't run on this slab, and so gives no band edges, but it gives the crystal a gap of 2.18 eV.", "The cut breaks 14.8 Sr–O (2.58 to 2.62 Å), 6.2 Cu–O (1.95 to 1.96 Å) and 4.9 Ca–O (2.50 to 2.58 Å) bonds per nm², for the two new faces together.", "Another cut of this face gives 1.14 J/m².", "The remaining notes are on the crystal's structure and ground state.", "Without a U, the gap in r²SCAN of a compound with moments on an open d shell can be several times too narrow."]}, "run_times": {"this_property": ["The learned potential PET-OMat, first guess at the structure, which DFT may not use (32 atoms): 11 s on 4 vCPUs (AMD EPYC).", "The learned potential PET-OMat, screening and relaxations of candidate slabs, 6 runs: from 14 s (at most 96 atoms) to 7.2 min (at most 195 atoms, 8 faces) on 16 vCPUs (AMD EPYC), summing to 18 min.", "r²SCAN single point, 29 runs (spin-polarised): from 16 s (32 atoms, 16 k-points, cell with vacuum) to 19 min (224 atoms, 6 k-points, cell with vacuum) on 16 vCPUs (AMD EPYC), summing to 2.2 h.", "r²SCAN single point (224 atoms, 22 k-points, spin-polarised, cell with vacuum): 17 min on 32 vCPUs (Intel Xeon).", "r²SCAN relaxation in a fixed cell, 16 runs (spin-polarised, cell with vacuum): from 32 s (32 atoms, 25 k-points, 5 steps) to 26 min (160 atoms, 5 k-points, 7 steps) on 16 vCPUs, summing to 88 min.", "r²SCAN relaxation in a fixed cell (224 atoms, 5 k-points, spin-polarised, cell with vacuum, 6 steps): 13 min on 32 vCPUs (AMD EPYC).", "r²SCAN single point with band energies, 6 runs (spin-polarised): from 16 s (32 atoms, 50 k-points, bands at 1 k-point) to 46 min (224 atoms, 6 k-points, bands at 14 k-points, cell with vacuum) on 16 vCPUs (AMD EPYC), summing to 97 min.", "r²SCAN single point with band energies (32 atoms, 16 k-points, bands at 1 k-point, spin-polarised): 26 s on 4 vCPUs (AMD EPYC).", "HSE06 single point with band energies (32 atoms, 16 k-points, bands at 6 k-points, spin-polarised): 64 s on 16 vCPUs (AMD EPYC).", "HSE06 single point, 4 runs (spin-polarised, cell with vacuum): from 2.8 min (32 atoms, 16 k-points) to 24 min (96 atoms, 6 k-points) on 16 vCPUs (AMD EPYC), summing to 53 min.", "Together these used 119 vCPU-hours.", "These runs were for 6 cuts of its faces together."]}}